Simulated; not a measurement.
{"formula": "Ca2Al2Sn2O9", "space_group": "Pbcn", "property": "electric field gradients and quadrupole couplings", "method": {"name": "r²SCAN", "program": "dft", "known_error": "In our tests on 74 crystals, 83 quadrupole couplings of various elements lay typically 10% from the measured ones, and within 25% four times in five, though small ones can be far off."}, "notes": ["The gradients are for atoms at rest. Vzz is the tensor's principal value of largest size. A coupling is the size of eQVzz/h, for the isotope's tabulated quadrupole moment Q (Stone, IAEA, INDC(NDS)-0833, 2021). A site's number counts its element's sites in the structure's order.", "Spin–orbit coupling is left out, which can move the gradients at and beside Sn. In our tests it moved some heavy elements' by next to nothing, and Bi's in Bi₂Se₃ by over half.", "The remaining notes are on the crystal's structure and ground state.", "The gap in r²SCAN is typically 20 to 30% too narrow, by our tests."], "caution": "Some of these results are doubtful; see the notes after them.", "structure": {"cell": {"a": 8.995, "b": 5.5, "c": 14.914}, "sites": [["Ca", "8d", 0.0669, 0.1376, 0.1459], ["Al", "8d", 0.1568, 0.3093, 0.5286], ["Sn", "8d", 0.1554, 0.3661, 0.834], ["O", "4c", 0, 0.4732, 0.25], ["O", "8d", 0.0146, 0.2279, 0.9259], ["O", "8d", 0.1618, 0.3089, 0.4095], ["O", "8d", 0.1674, 0.0353, 0.7723], ["O", "8d", 0.2271, 0.4199, 0.0717]], "relaxed_in": "r²SCAN", "starting_structure": "a measured one from the Crystallography Open Database"}, "values": {"sites": {"Ca": {"Vzz_1e21_V_per_m2": -1.25, "asymmetry": 0.64, "isotope": "43Ca", "quadrupole_coupling_size_MHz": 1.24, "highest_NQR_line_MHz": 0.254}, "Al": {"Vzz_1e21_V_per_m2": -0.98, "asymmetry": 0.54, "Vzz_axis": "at 25° to its shortest bond (to O)", "isotope": "27Al", "quadrupole_coupling_size_MHz": 3.49, "highest_NQR_line_MHz": 0.996}, "Sn": {"Vzz_1e21_V_per_m2": 8.31, "asymmetry": 0.87}, "O1": {"Vzz_1e21_V_per_m2": 8.15, "asymmetry": 0.73, "isotope": "17O", "quadrupole_coupling_size_MHz": 5.04, "highest_NQR_line_MHz": 1.4}, "O2": {"Vzz_1e21_V_per_m2": 7.04, "asymmetry": 0.24, "isotope": "17O", "quadrupole_coupling_size_MHz": 4.36, "highest_NQR_line_MHz": 1.29}, "O3": {"Vzz_1e21_V_per_m2": -5.12, "asymmetry": 0.34, "isotope": "17O", "quadrupole_coupling_size_MHz": 3.17, "highest_NQR_line_MHz": 0.93}, "O4": {"Vzz_1e21_V_per_m2": -7.09, "asymmetry": 0.93, "isotope": "17O", "quadrupole_coupling_size_MHz": 4.39, "highest_NQR_line_MHz": 1.17}, "O5": {"Vzz_1e21_V_per_m2": 2.78, "asymmetry": 0.51, "isotope": "17O", "quadrupole_coupling_size_MHz": 1.72, "highest_NQR_line_MHz": 0.494}}}, "ground_state": {"method": "r²SCAN", "program": "dft", "energy_above_hull_meV_per_atom": 0, "magnetic_order": "none"}, "notes_on_the_results": {"notes": ["By Löwdin's projections, Al's p orbital along the axis of Vzz holds 0.42 electrons, and the two across it 0.41 each on average. These counts move charge from anions to cations, so they compare only between sites with like neighbours, and to about 0.03 electron. In our tests an imbalance of under 0.2 electron followed the gradient poorly.", "Where the asymmetry is near 1, Vzz's sign and axis say little."]}, "run_times": {"this_property": ["r²SCAN single point with electric field gradients (60 atoms, 60 k-points): 36 s on 16 vCPUs (Intel Xeon).", "r²SCAN single point (60 atoms, 60 k-points): 44 s on 16 vCPUs (AMD EPYC).", "Together these used 21 vCPU-minutes."]}}